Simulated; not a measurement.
{"material": "amorphous SiO₂/largely crystalline HfO₂ with an oxide layer of 50% Ga and 50% Y", "family": "dipole layers between amorphous silica and largely crystalline hafnia", "design": {"dopant": "Ga", "codopant": "Y", "share": 50}, "added_cations_1e14_per_cm2": {"Ga": 3.63, "Y": 3.63}, "method": "Learned potentials made this structure. NEP89 quenched the two films, and PET-MAD relaxed them, and then, with every mass set to 25 u, melted the middle of the stack at 5000 K, held it at 3200 K for 4.5 ps, cooled it to 1400 K in 9 ps and then to 100 K, and relaxed it. r²SCAN at 500 eV (PAW, Γ point, dipole correction) then relaxed it for up to 12 steps, towards 0.12 eV/Å. Atoms tagged 0 stayed where the potentials put them, and those tagged 2 moved as one body. The undoped stacks' and crystalline oxides' values were calculated beforehand in the DFT code, with the same PAW files. A threshold shift is the vacuum step of a blank, which is the same stack with a layer of HfO₂, less this stack's.", "check_against_measurements": "This method missed its check: for six elements, differences between mean shifts were 0.32 V off, where 0.25 was allowed and predicting no change gives 0.44. That supports a large change's direction, and not its size. The other quantities are unchecked. No measured shift was compared for Ga. Measured with Y alone, in other stacks: −0.14 V for 0.1 nm of its oxide, and −0.22 V for 0.7 nm (Zheng et al., IEEE Transactions on Electron Devices, 2022).", "limits": "There is no silicon channel, gate metal or fixed charge, and the layer was put at the interface by hand. The potentials have no explicit long-range electrostatics. PET-MAD's energies favour large dipoles more than r²SCAN's do, so it probably exaggerates differences between layers. The slab's free faces can set its gap. The melt's height is fixed by an assumed volume for each oxide, which the added thickness mostly repeats.", "note": "This is one small glass. Its step scatters from glass to glass by 0.6 to 1.2 V, depending on the layer, so only the mean of many is a prediction. A state's shares are as the DFT code divides it among the atoms, and another division would give other shares.", "zero_of_the_shifts": "The blank only adds HfO₂ to HfO₂, which should shift nothing, yet its vacuum step lies 0.26 ± 0.05 V from that of the stack with no layer, for an unknown cause. So the zero of these shifts is unsure by about that much, and those from the blank were mostly more negative than the measured ones. This layer's mean shift is negative from the blank and positive from the stack with no layer, so the calculation doesn't show which way it moves a threshold.", "threshold_shift_of_all_cells_V": {"mean": -0.249, "standard_error": 0.071, "cells": 126, "mean_from_the_stack_with_no_layer": 0.009}, "r2SCAN": {"vacuum_step_hafnia_less_silica_eV": -1.81, "slab_gap_eV": 3.778, "highest_filled_state_shares": {"O": 0.94, "Si": 0.0, "Hf": 0.0, "Ga": 0.05, "Y": 0.01}, "lowest_empty_state_shares": {"O": 0.39, "Si": 0.0, "Hf": 0.61, "Ga": 0.0, "Y": 0.0}, "threshold_shift_V": 0.708, "largest_force_left_eV_per_angstrom": 0.077, "dopants": {"Ga": {"effective_coordination_number": 3.86, "oxygen_bond_angstrom": 1.846, "share_of_its_oxygens_on_Si": 0.36, "share_of_its_oxygens_on_Hf": 0.36}, "Y": {"effective_coordination_number": 5.44, "oxygen_bond_angstrom": 2.292, "share_of_its_oxygens_on_Si": 0.3, "share_of_its_oxygens_on_Hf": 0.6}}, "Si_O_Si_bridges": 44, "oxygens_on_one_Si": 8, "O_O_bonds": 0}, "structure_from_the_learned_potentials": {"cell_angstrom": [10.5, 10.5, 29.0], "elements": "O Si O Si O O Si Si O Si O Si O O O O Si O O O O Si Si O O O Si O O O O O Si O O O O Si O O O O Si O O Si Si Si O O O Si O O Si O O O O O O Si Si O O O O O Si Si Si Si O O O O O Hf O Hf O Hf O O O O Hf O O O Hf O O O Hf Hf O O O O O Hf O O O Hf O O O O O Hf Hf Hf Hf Hf Hf O O Hf O O O O Hf Hf O Hf O O Hf O Hf O O O O Hf Hf Hf O O O O O O O Ga Ga Ga Y O Y O Ga O O O Y O Y O O O", "tags": "11000111100000111010100001100110101010001001010000001100100111111111110012121112111122121221121111122122122212211212212221221212222211112212121111111111111111111111", "positions_angstrom": [[0.255, 9.39, 14.578], [6.261, 2.83, 11.146], [5.775, 4.204, 5.618], [0.482, 7.724, 6.262], [7.397, 4.171, 7.628], [2.706, 3.55, 10.025], [5.567, 0.005, 10.754], [10.317, 0.216, 13.823], [7.351, 3.43, 12.183], [7.151, 4.893, 6.182], [1.87, 5.605, 8.497], [2.647, 4.184, 8.508], [4.549, 8.046, 6.52], [10.038, 4.964, 7.493], [6.856, 2.681, 9.682], [6.712, 5.43, 10.795], [6.126, 6.703, 9.994], [0.224, 9.252, 5.717], [7.396, 7.746, 9.912], [6.677, 8.81, 7.632], [4.843, 3.551, 11.299], [1.114, 0.074, 6.17], [10.056, 5.0, 5.862], [2.691, 8.866, 8.423], [0.391, 0.531, 7.538], [0.815, 5.201, 11.816], [3.312, 2.993, 11.464], [0.072, 7.45, 7.837], [1.223, 1.496, 5.389], [10.01, 6.134, 9.898], [2.503, 3.693, 12.805], [8.544, 4.627, 5.358], [2.83, 9.758, 9.82], [0.797, 4.043, 5.382], [3.261, 1.503, 12.025], [3.434, 2.932, 5.673], [6.86, 10.26, 9.834], [5.918, 7.465, 7.151], [4.088, 4.281, 7.772], [10.306, 6.548, 5.38], [0.008, 0.119, 12.213], [8.363, 1.619, 7.723], [0.286, 5.98, 8.518], [0.54, 2.547, 11.584], [2.669, 10.062, 6.223], [7.382, 5.076, 12.244], [9.507, 0.617, 8.346], [7.537, 9.067, 8.978], [5.611, 6.534, 8.443], [2.092, 7.518, 6.21], [8.942, 9.605, 8.45], [4.738, 3.371, 6.576], [6.072, 1.281, 11.676], [9.764, 1.169, 9.846], [7.131, 2.637, 8.113], [1.788, 3.089, 7.635], [8.844, 5.668, 12.226], [5.706, 2.26, 7.346], [6.842, 6.506, 6.214], [5.369, 9.447, 11.962], [4.282, 0.052, 9.772], [0.872, 3.802, 12.571], [4.214, 8.246, 11.928], [4.892, 7.151, 10.932], [4.478, 0.145, 14.723], [0.693, 1.429, 14.505], [2.914, 8.767, 11.103], [1.635, 0.314, 10.095], [0.439, 1.037, 10.954], [10.16, 6.273, 11.497], [1.808, 2.898, 5.998], [3.081, 8.616, 6.858], [10.449, 7.696, 12.13], [2.086, 8.976, 23.638], [5.748, 4.89, 16.142], [5.586, 8.973, 23.634], [7.636, 8.03, 17.732], [0.397, 6.579, 19.441], [9.113, 5.395, 19.906], [3.837, 2.576, 23.2], [3.69, 10.402, 18.021], [3.657, 1.276, 19.458], [9.119, 0.078, 19.966], [5.608, 0.518, 19.859], [3.839, 4.045, 21.81], [7.338, 4.044, 21.819], [5.621, 4.356, 18.059], [2.095, 6.532, 23.583], [7.451, 2.601, 15.099], [0.336, 4.048, 21.822], [7.336, 2.571, 23.205], [1.121, 6.38, 14.683], [4.262, 2.916, 18.424], [9.086, 6.532, 23.59], [3.836, 6.653, 19.57], [0.287, 1.394, 19.385], [7.097, 2.991, 18.343], [5.506, 7.858, 19.322], [0.21, 7.908, 17.868], [2.09, 3.724, 23.63], [7.34, 1.319, 21.619], [7.495, 1.395, 19.48], [3.845, 6.574, 21.624], [0.329, 1.322, 21.624], [1.89, 2.555, 19.143], [5.589, 5.163, 22.107], [0.334, 9.294, 21.825], [7.339, 6.572, 21.628], [0.453, 5.005, 18.066], [3.835, 9.294, 21.818], [9.084, 3.723, 23.638], [9.042, 4.065, 18.196], [2.328, 4.03, 17.825], [3.838, 7.825, 23.211], [1.941, 9.223, 17.812], [0.336, 7.827, 23.218], [9.086, 5.164, 22.114], [1.978, 0.15, 19.997], [5.588, 1.28, 23.57], [7.336, 7.824, 23.214], [3.835, 1.319, 21.619], [2.311, 7.889, 19.278], [7.338, 9.291, 21.82], [5.588, 6.53, 23.584], [9.176, 9.218, 18.344], [0.335, 2.576, 23.208], [9.056, 4.456, 16.088], [5.587, 10.408, 22.101], [0.338, 6.574, 21.633], [9.084, 8.975, 23.642], [2.085, 10.411, 22.107], [5.584, 3.722, 23.631], [7.384, 6.825, 19.491], [2.743, 8.654, 16.186], [9.207, 2.644, 19.729], [5.64, 5.341, 19.928], [2.085, 1.284, 23.575], [9.085, 10.411, 22.108], [9.478, 2.488, 15.329], [2.089, 5.164, 22.108], [7.587, 0.126, 17.924], [9.082, 1.281, 23.581], [2.115, 5.436, 20.02], [7.443, 5.52, 17.957], [3.8, 5.491, 17.938], [2.416, 3.22, 16.124], [8.802, 0.72, 14.228], [0.115, 7.732, 13.966], [6.177, 3.907, 14.689], [4.097, 8.825, 14.98], [5.736, 9.426, 17.797], [10.394, 3.839, 13.906], [3.013, 1.899, 14.371], [0.311, 10.472, 17.908], [10.157, 5.475, 15.069], [6.678, 5.413, 13.671], [5.674, 8.337, 15.875], [3.923, 7.86, 13.431], [7.149, 6.691, 15.851], [9.105, 7.905, 19.854], [6.377, 0.97, 13.98], [5.034, 2.679, 14.071], [9.014, 6.978, 14.815], [9.904, 2.375, 17.295]]}, "structure_after_r2SCAN": {"cell_angstrom": [10.5, 10.5, 29.0], "elements": "O Si O Si O O Si Si O Si O Si O O O O Si O O O O Si Si O O O Si O O O O O Si O O O O Si O O O O Si O O Si Si Si O O O Si O O Si O O O O O O Si Si O O O O O Si Si Si Si O O O O O Hf O Hf O Hf O O O O Hf O O O Hf O O O Hf Hf O O O O O Hf O O O Hf O O O O O Hf Hf Hf Hf Hf Hf O O Hf O O O O Hf Hf O Hf O O Hf O Hf O O O O Hf Hf Hf O O O O O O O Ga Ga Ga Y O Y O Ga O O O Y O Y O O O", "tags": "11000111100000111010100001100110101010001001010000001100100111111111110012121112111122121221121111122122122212211212212221221212222211112212121111111111111111111111", "positions_angstrom": [[0.84, 9.276, 14.445], [6.376, 2.731, 11.164], [5.775, 4.204, 5.618], [0.482, 7.724, 6.262], [7.397, 4.171, 7.628], [2.812, 3.531, 10.002], [5.585, -0.033, 10.781], [10.588, 0.027, 13.785], [7.548, 3.382, 12.065], [7.151, 4.893, 6.182], [1.87, 5.605, 8.497], [2.647, 4.184, 8.508], [4.549, 8.046, 6.52], [10.038, 4.964, 7.493], [6.883, 2.589, 9.675], [6.874, 5.375, 10.653], [6.195, 6.664, 9.962], [0.224, 9.252, 5.717], [7.429, 7.738, 9.897], [6.677, 8.81, 7.632], [4.987, 3.509, 11.313], [1.114, 0.074, 6.17], [10.056, 5.0, 5.862], [2.691, 8.866, 8.423], [0.391, 0.531, 7.538], [0.947, 5.081, 11.675], [3.453, 2.946, 11.401], [0.072, 7.45, 7.837], [1.223, 1.496, 5.389], [10.028, 6.138, 9.897], [2.661, 3.627, 12.729], [8.544, 4.627, 5.358], [2.873, 9.725, 9.807], [0.797, 4.043, 5.382], [3.424, 1.441, 11.922], [3.434, 2.932, 5.673], [6.874, 10.236, 9.855], [5.918, 7.465, 7.151], [4.088, 4.281, 7.772], [10.306, 6.548, 5.38], [0.06, 0.002, 12.158], [8.363, 1.619, 7.723], [0.286, 5.98, 8.518], [0.666, 2.448, 11.553], [2.669, 10.062, 6.223], [7.557, 5.027, 12.082], [9.507, 0.617, 8.346], [7.537, 9.067, 8.978], [5.611, 6.534, 8.443], [2.092, 7.518, 6.21], [8.942, 9.605, 8.45], [4.738, 3.371, 6.576], [6.186, 1.196, 11.722], [9.787, 1.145, 9.85], [7.131, 2.637, 8.113], [1.788, 3.089, 7.635], [8.998, 5.652, 12.194], [5.706, 2.26, 7.346], [6.842, 6.506, 6.214], [5.38, 9.372, 11.961], [4.331, 0.002, 9.762], [1.039, 3.718, 12.488], [4.248, 8.149, 11.878], [4.983, 7.04, 10.957], [4.535, 0.008, 14.693], [0.895, 1.344, 14.331], [2.97, 8.686, 11.046], [1.681, 0.272, 10.069], [0.481, 0.959, 10.924], [10.328, 6.212, 11.472], [1.808, 2.898, 5.998], [3.081, 8.616, 6.858], [10.743, 7.587, 12.129], [2.292, 8.934, 23.211], [5.982, 4.84, 15.822], [5.792, 8.932, 23.207], [7.8, 8.028, 17.348], [0.597, 6.589, 19.039], [9.322, 5.39, 19.537], [4.043, 2.535, 22.773], [3.857, 10.591, 17.581], [3.846, 1.337, 19.074], [9.312, 0.037, 19.507], [5.798, 0.485, 19.444], [4.045, 4.004, 21.382], [7.544, 4.003, 21.391], [5.813, 4.363, 17.713], [2.301, 6.492, 23.156], [7.701, 2.426, 14.789], [0.542, 4.007, 21.395], [7.541, 2.53, 22.778], [1.481, 6.199, 14.692], [4.44, 2.968, 18.101], [9.291, 6.49, 23.163], [4.032, 6.684, 19.142], [0.45, 1.397, 18.939], [7.278, 2.975, 17.982], [5.685, 7.885, 18.92], [0.492, 7.923, 17.488], [2.296, 3.683, 23.203], [7.546, 1.278, 21.192], [7.668, 1.334, 19.048], [4.05, 6.533, 21.197], [0.534, 1.281, 21.197], [2.072, 2.561, 18.843], [5.795, 5.122, 21.679], [0.54, 9.253, 21.398], [7.545, 6.531, 21.201], [0.605, 5.033, 17.645], [4.04, 9.253, 21.391], [9.29, 3.682, 23.211], [9.185, 4.044, 17.936], [2.509, 4.069, 17.54], [4.043, 7.784, 22.784], [2.216, 9.243, 17.663], [0.542, 7.786, 22.791], [9.292, 5.123, 21.687], [2.181, 0.084, 19.533], [5.793, 1.239, 23.143], [7.542, 7.783, 22.787], [4.041, 1.278, 21.192], [2.434, 7.897, 19.12], [7.544, 9.25, 21.393], [5.793, 6.489, 23.157], [9.379, 9.202, 17.873], [0.54, 2.535, 22.781], [9.166, 4.32, 15.848], [5.793, 10.366, 21.674], [0.544, 6.534, 21.206], [9.29, 8.934, 23.215], [2.29, 10.37, 21.68], [5.789, 3.681, 23.204], [7.563, 6.866, 19.095], [3.541, 8.322, 16.475], [9.356, 2.611, 19.427], [5.818, 5.374, 19.542], [2.29, 1.243, 23.148], [9.29, 10.37, 21.681], [9.699, 2.352, 15.139], [2.295, 5.123, 21.681], [7.747, 0.114, 17.46], [9.288, 1.24, 23.154], [2.323, 5.39, 19.574], [7.64, 5.524, 17.625], [4.008, 5.5, 17.546], [2.539, 3.17, 15.888], [9.091, 0.382, 14.359], [0.549, 7.578, 13.94], [6.433, 3.758, 14.446], [4.324, 8.658, 14.839], [5.825, 9.406, 17.331], [10.602, 3.776, 13.826], [3.201, 1.794, 14.263], [0.545, 10.446, 17.482], [10.471, 5.352, 15.09], [6.821, 5.356, 13.484], [6.148, 8.458, 15.296], [3.865, 7.732, 13.36], [7.415, 6.642, 15.488], [9.323, 7.898, 19.407], [6.532, 0.672, 14.008], [5.26, 2.462, 14.038], [9.414, 6.913, 14.773], [10.153, 2.325, 17.101]]}, "run_times": ["melt and quench of 2 cells with the learned potential PET-MAD, 64 runs (164 atoms): 1,965 to 5,488 s each on 4 vCPUs (AMD EPYC, Intel Xeon).", "r²SCAN relaxation, 127 runs (164 atoms): 103 to 983 s each on 16 vCPUs (AMD EPYC, Intel Xeon).", "HSE06 single point, 4 runs (164 atoms): 441 to 606 s each on 16 vCPUs (AMD EPYC)."]}